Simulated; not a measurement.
{"series": "Knocking atoms off bare Si(100), with buckled dimers (p(2×2)), then modified (added H: 6 in the cell, or 5.1 per nm²), along the normal", "what_changes": "the kicked atoms", "about": "These values are gathered from the members' own records, and the series may have further members that aren't given here. A pair of members is compared in the methods that have both. The methods disagree on it if two put it in opposite orders, each by more than any stated margin, and it's otherwise too close to tell if one is within that margin. Signs are counted likewise. A percentage is null where the mean size is within the margin. Agreement between methods doesn't show that they're right.", "quantities": [{"quantity": "the least kick that takes it off, in eV", "methods_and_checks": ["Molecular dynamics in r²SCAN in VASP, on few k-points, with each threshold found to within 3%. Where surfaces are compared, each has one site, chosen for its few bonds to the host, and beside a foreign atom if any is. It needn't be the easiest site. A group's atoms all get the same velocity, and the threshold for a recoil of just one of them could be quite different. A sample was searched again in other functionals. Three thresholds in r²SCAN were checked against electron-beam damage. A threshold's largest part is the energy to free an atom, which was checked by 24 elements' cohesive energies, without zero-point or spin–orbit terms. In r²SCAN those are a mean of 0.36 eV (6%) off, and the differences between elements 0.51 eV (25%), of which 94% have the right sign. The three thresholds meet the marks that were set beforehand, but those differences miss theirs, of 20%, so a comparison between elemental solids is rough."], "members": [{"member": "H from atom 73, with 1 bond to Si", "r²SCAN": 3.61}, {"member": "SiH from atom 64, with 3 bonds to Si", "note": "After a weaker kick it comes back while moving fast sideways, and might then bounce off.", "r²SCAN": 9.52}]}, {"quantity": "the frozen removal energy, in eV", "methods_and_checks": ["In VASP, on few k-points. The energy to take the kicked atoms far away with every atom frozen, theirs and the slab's, as single points on the r²SCAN structure. The slab and the free atoms are each neutral, and each the lowest that a few starting spins led to. The other methods start from r²SCAN's electronic states, and only rVV10 has long-range dispersion. Nothing relaxes, so it's more than a desorption energy. It can't be measured."], "members": [{"member": "H from atom 73, with 1 bond to Si", "r²SCAN": 3.51, "r²SCAN+rVV10": 3.52, "PBEsol": 3.51, "RPBE": 3.35, "HSE06": 3.49}, {"member": "SiH from atom 64, with 3 bonds to Si", "r²SCAN": 6.97, "r²SCAN+rVV10": 7.13, "PBEsol": 7.03, "RPBE": 6.28, "HSE06": 7.07}], "agreement": {"margin": 0.1, "all methods": {"on_each_member's_sign": {"agree": 2, "disagree": 0}, "on_each_pair's_order": {"agree": 1, "disagree": 0}}, "r²SCAN+rVV10 against r²SCAN": {"on_each_member's_sign": {"agree": 2, "disagree": 0}, "on_each_pair's_order": {"agree": 1, "disagree": 0}, "mean_difference": 0.085, "mean_absolute_difference_as_percent_of_the_mean_size": 1.6, "mean_absolute_difference_in_changes_between_members_as_percent_of_their_mean_size": 4.3}, "PBEsol against r²SCAN": {"on_each_member's_sign": {"agree": 2, "disagree": 0}, "on_each_pair's_order": {"agree": 1, "disagree": 0}, "mean_difference": 0.03, "mean_absolute_difference_as_percent_of_the_mean_size": 0.6, "mean_absolute_difference_in_changes_between_members_as_percent_of_their_mean_size": 1.7}, "RPBE against r²SCAN": {"on_each_member's_sign": {"agree": 2, "disagree": 0}, "on_each_pair's_order": {"agree": 1, "disagree": 0}, "mean_difference": -0.425, "mean_absolute_difference_as_percent_of_the_mean_size": 8.1, "mean_absolute_difference_in_changes_between_members_as_percent_of_their_mean_size": 15.3}, "HSE06 against r²SCAN": {"on_each_member's_sign": {"agree": 2, "disagree": 0}, "on_each_pair's_order": {"agree": 1, "disagree": 0}, "mean_difference": 0.04, "mean_absolute_difference_as_percent_of_the_mean_size": 1.1, "mean_absolute_difference_in_changes_between_members_as_percent_of_their_mean_size": 3.5}}}]}